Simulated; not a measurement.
{"formula": "Ti2InC", "space_group": "P6_3/mmc", "property": "the elastic constants, and the bulk, shear and Young's moduli", "method": {"name": "small strains, starting from the crystal as relaxed in rev-vdW-DF2", "program": "VASP 6.6.1", "run_in": "rev-vdW-DF2", "as_run": ["VASP strained the relaxed crystal, in rev-vdW-DF2."], "in_general": "The cell is strained slightly along each independent direction, its atoms are relaxed, and the elastic constants are read from the stresses, in the ground state's own method and magnetic order. The moduli are Hill's means for a dense polycrystal at 0 K. They say how a perfect crystal gives at first, and nothing of when it yields or breaks. Our DFT code, VASP or ABINIT gives the forces and stresses, and our own scripts fit the constants to them. Outside our DFT code they also relax the atoms, and they correct VASP's stress for its cutoff."}, "notes": ["VASP strained the relaxed crystal, in rev-vdW-DF2."], "values": {"bulk_modulus_in_GPa": 134, "shear_modulus_in_GPa": 101, "Young's_modulus_in_GPa": 242}, "structure": {"cell": {"a": 3.128, "c": 14.082}, "sites": [["Ti", "4f", "1/3", "2/3", 0.5787], ["In", "2c", "1/3", "2/3", 0.25], ["C", "2a", 0, 0, 0]], "relaxed_in": "rev-vdW-DF2", "starting_structure": "a calculated one from the Materials Project"}, "notes_on_the_results": {"notes": ["Elastic constants in GPa (atoms relaxed under strains of about 2%, x along a and y in the plane of a and b): C₁₁ = 292, C₁₂ = 69.6, C₁₃ = 58.2, C₃₃ = 253, C₄₄ = 89.2.", "A polycrystal, by Hill's mean: bulk modulus 134 GPa, shear modulus 101 GPa, Young's modulus 242 GPa, Poisson's ratio 0.20."]}, "run_times": {"this_calculation": ["The learned potential PET-OMat, finite-difference Hessian to precondition DFT's relaxation, 4 runs (8 atoms): 10 to 11 s each on 4 vCPUs (AMD EPYC), summing to 42 s.", "VASP, rev-vdW-DF2 relaxation in a fixed cell for the elastic constants, 4 runs (8 atoms, 2,420 k-points): from 6.2 min (2 steps) to 65 min (3 steps) on 16 vCPUs, summing to 1.9 h.", "Together these used 31 vCPU-hours."]}}